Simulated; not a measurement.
{"material": "amorphous HfSiO₄", "defect": "Sb in place of Si", "method": "These results are calculated by density functional theory, in the hybrid HSE06 unless a key names another functional. The film is modelled by 6 periodic cells, with no surface, which were chosen from 8 for a low energy, a wide gap and few dangling bonds. First the learned potential PET-MAD-S 1.6 quenched them from the melt at about 70 K/ps, with springs to keep hot anions from pairing. r²SCAN then aged each by keeping whichever of over 100 local disturbances lowered it, and r²SCAN+rVV10 relaxed it to zero stress. Plain r²SCAN then relaxed its atoms once more. Each site is a random Si atom of a cell. The film only relaxes about the defect, and isn't melted or annealed with it, so an impurity that was there during growth may be bonded otherwise. Our plane-wave PAW DFT code relaxed each charge at fixed volume and spin, first in r²SCAN (500 eV) from distorted starts and from the neighbouring charges' structures, and then in HSE06 (450 eV) from the best of those, at Γ. Spin–orbit coupling and zero-point motion are left out. Charged cells have Kumagai and Oba's correction, and vertical levels that of Gake et al., both in our own code, with the film's dielectric constants from perturbation theory in r²SCAN, at Γ in one to three of its cells.", "known_error": "In our tests, mostly on vacancies, H and main-group guests in oxides and nitrides, a site's thermodynamic level in HSE06 moved by 0.05 eV in VASP at the same structures (root mean square), by 0.2 in a cell four times as large, and by 0.2 with 60% more starts, which moved a mean of six sites by 0.1. Most hardly moved, and a few by 1 eV or more. Those starts moved HSE06's vertical levels by 0.4 eV, and formation energies in both HSE06 and r²SCAN by 0.2, apart from two sites in Si₃N₄. Where we compared them, HSE06's gaps of such cells lay from about 1.5 eV under measured ones (SiO₂ and AlN) to about 1 over (Nb₂O₅), so whether a level near an edge is in a real film's gap isn't settled.", "check_against_measurements": "In HSE06, eleven vertical levels in amorphous oxides were 0.9 eV from measured absorption, photoemission and detrapping energies (root mean square), which misses our bar of 0.6, though an absorption also has the attraction that these leave out. The error in a change was 1.2 eV, against 2.1 for predicting none. HSE06's thermodynamic levels in two silicate glasses failed against redox potentials in melts: under 80% of pairs were in order, and changes were worse than predicting none. A melt compensates each charge and these cells don't, and the errors follow the defect's charge, by about 1 eV for each unit.", "definitions": "A level is the Fermi level at which two relaxed charges are equal in energy, whatever barrier lies between them. A vertical level keeps the atoms of its first charge, and has no attraction between electron and hole. Each method's edges are its own highest filled and lowest empty levels of the same cell with nothing added. They can be tail states, and they and the film's own traps can lie on the miscoordinated atoms that a fast quench leaves. U is the level at which a charge gains an electron less that at which it loses one. It is given only at sites where every carrier is on or beside the defect, and the spin on the Sb changes in both steps with no bond between anions made or broken, so its mean needn't be the difference of the mean levels. A carrier counts as spread if under about half of it lies in a sphere of 15 atoms' volume. So small a cell can't hold a shallow, hydrogen-like state. A state with no unpaired electron is spin-restricted. Each method has its own state of each charge, which is the lowest that it found, except that one with a spread carrier has to be 0.7 eV lower to count, and one with a carrier trapped elsewhere 0.5 eV. Charges that weren't tried can be lower, as the film itself can trap further carriers. A bond is any contact within 0.45 Å of the covalent radii's sum that no third atom bridges at over 80°. Formation energies have the Fermi level at the method's own valence edge, and exchange atoms with rhombohedral Sb and Si. They leave out what the glass itself gained, where undoing the defect shows a gain. If the Sb held all the change, its formal valence would be the charge plus 4. An atom's spin or share is that in its Voronoi cell.", "charges_tried": ["+1", "0", "−1"], "site": "5 of 6", "place_angstrom": [5.5, 5.56, 2.29], "bonds_of_the_Si_that_was_there_in_r2scan": "O at 1.61, O at 1.61, O at 1.62, O at 1.62 Å", "the_host_cells_atoms_by_number_of_bonds_in_r2scan": {"Hf": {"5": 5, "6": 9, "7": 4}, "O": {"2": 40, "3": 29, "4": 3}, "Si": {"4": 18}}, "structure_before_relaxing_made_from_the_r2scan_host": {"lattice_angstrom": [[11.917, 0.089, -0.048], [0.1, 10.959, -0.023], [-0.044, -0.022, 11.707]], "positions_angstrom": {"Hf1": [8.77, 1.28, 11.3], "Hf2": [3.52, 7.93, 1.06], "Hf3": [5.63, 10.28, 0.23], "Hf4": [7.26, 10.35, 9.0], "Hf5": [11.68, 1.98, 4.82], "Hf6": [3.83, 9.63, 4.35], "Hf7": [6.43, 8.06, 6.2], "Hf8": [4.87, 8.41, 9.19], "Hf9": [7.52, 6.52, 8.94], "Hf10": [10.15, 3.34, 2.2], "Hf11": [7.11, 8.44, 2.9], "Hf12": [7.24, 3.29, 9.19], "Hf13": [11.33, 5.19, 5.19], "Hf14": [0.29, 3.2, 10.49], "Hf15": [1.76, 10.79, 9.39], "Hf16": [8.92, 8.49, 11.28], "Hf17": [0.06, 0.48, 0.44], "Hf18": [10.35, 4.05, 7.98], "O19": [3.36, 3.97, 8.41], "O20": [3.06, 6.53, 9.05], "O21": [10.43, 0.71, 10.25], "O22": [10.52, 1.32, 3.08], "O23": [12.01, 10.23, 8.63], "O24": [5.75, 6.94, 8.07], "O25": [9.33, 9.65, 9.22], "O26": [10.73, 4.71, 10.14], "O27": [1.11, 6.04, 4.98], "O28": [8.04, 8.33, 4.79], "O29": [8.25, 10.84, 2.82], "O30": [1.53, 7.56, 7.08], "O31": [10.36, 8.79, 5.96], "O32": [9.82, 6.41, 4.9], "O33": [5.85, 2.89, 10.71], "O34": [8.52, 4.91, 8.46], "O35": [10.9, 3.3, 6.06], "O36": [6.68, 6.6, 2.67], "O37": [0.69, 7.6, 9.62], "O38": [2.1, 0.93, 7.92], "O39": [6.04, 6.36, 5.38], "O40": [10.88, 8.17, 11.49], "O41": [10.05, 0.55, 7.5], "O42": [5.52, 9.01, 1.8], "O43": [1.62, 1.9, 5.44], "O44": [7.21, 8.32, 9.88], "O45": [6.12, 0.85, 1.35], "O46": [4.07, 4.96, 10.86], "O47": [11.17, 2.48, 0.46], "O48": [8.79, 6.39, 10.75], "O49": [5.72, 9.12, 4.58], "O50": [7.51, 0.25, 7.24], "O51": [1.34, 0.48, 1.91], "O52": [11.59, 3.72, 3.56], "O53": [8.39, 8.41, 1.4], "O54": [8.7, 1.75, 5.4], "O55": [8.72, 2.66, 7.79], "O56": [5.89, 9.38, 7.68], "O57": [8.45, 2.06, 1.49], "O58": [3.17, 10.62, 5.87], "O59": [5.26, 4.59, 3.55], "O60": [1.71, 7.49, 0.34], "O61": [3.64, 10.64, 0.53], "O62": [10.53, 9.63, 3.43], "O63": [11.61, 11.06, 5.31], "O64": [3.98, 2.03, 6.62], "O65": [7.8, 10.4, 11.31], "O66": [11.17, 5.58, 7.12], "O67": [5.84, 3.29, 7.88], "O68": [8.3, 7.44, 7.07], "O69": [1.64, 4.57, 10.28], "O70": [4.63, 8.21, 11.17], "O71": [11.74, 2.81, 8.69], "O72": [3.7, 0.37, 3.22], "O73": [0.91, 9.76, 11.18], "O74": [3.19, 7.84, 5.03], "O75": [5.96, 4.7, 0.99], "O76": [5.39, 10.35, 9.91], "O77": [4.39, 4.5, 6.05], "O78": [10.21, 10.81, 1.0], "O79": [7.63, 1.3, 9.68], "O80": [8.87, 3.71, 3.67], "O81": [2.84, 9.01, 8.9], "O82": [6.82, 2.05, 3.62], "O83": [2.78, 9.19, 2.49], "O84": [6.51, 5.19, 10.09], "O85": [8.66, 3.46, 10.85], "O86": [9.91, 4.9, 1.0], "O87": [6.94, 3.88, 5.46], "O88": [0.75, 8.63, 4.77], "O89": [1.23, 1.33, 10.74], "O90": [4.13, 6.35, 1.94], "Si91": [8.7, 1.27, 6.96], "Si92": [7.29, 1.24, 2.34], "Si93": [7.84, 2.89, 4.58], "Si94": [0.51, 8.15, 11.15], "Si95": [2.66, 1.13, 6.41], "Si96": [5.55, 4.38, 11.16], "Si97": [5.65, 4.84, 5.11], "Si98": [10.5, 10.73, 8.84], "Si99": [9.23, 7.66, 5.71], "Si100": [9.9, 10.86, 2.62], "Si101": [9.46, 4.92, 11.15], "Si102": [11.31, 9.56, 4.89], "Si103": [1.93, 7.63, 8.61], "Si104": [4.38, 3.44, 7.26], "Si105": [2.92, 10.8, 1.99], "Si106": [3.04, 4.97, 9.63], "Si107": [1.69, 7.47, 5.45], "Sb108": [5.5, 5.56, 2.29]}}, "gap_in_hse06_ev": 5.92, "gap_in_r2scan_ev": 4.71, "levels": [{"charges": "+1/0", "above_valence_edge_in_hse06_ev": 3.26, "below_conduction_edge_in_hse06_ev": 2.66, "above_valence_edge_in_r2scan_ev": 2.28}, {"charges": "0/−1", "above_valence_edge_in_hse06_ev": 2.9, "below_conduction_edge_in_hse06_ev": 3.02, "above_valence_edge_in_r2scan_ev": 2.06}, {"charges": "+1/−1", "above_valence_edge_in_hse06_ev": 3.08, "below_conduction_edge_in_hse06_ev": 2.84, "above_valence_edge_in_r2scan_ev": 2.17}], "vertical_levels": [{"from_charge": "+1", "to_charge": "0", "above_valence_edge_in_hse06_ev": 5.19, "below_conduction_edge_in_hse06_ev": 0.73}, {"from_charge": "0", "to_charge": "+1", "above_valence_edge_in_hse06_ev": 0.65, "below_conduction_edge_in_hse06_ev": 5.27}, {"from_charge": "0", "to_charge": "−1", "above_valence_edge_in_hse06_ev": 4.5, "below_conduction_edge_in_hse06_ev": 1.42}, {"from_charge": "−1", "to_charge": "0", "above_valence_edge_in_hse06_ev": 1.46, "below_conduction_edge_in_hse06_ev": 4.46}], "u_by_charge_in_hse06_ev": {"0": -0.37}, "states_in_hse06": [{"charge": "+1", "unpaired_electrons": 0, "lowest_of_the_charges_tried_at_fermi_levels": "below 3.08 eV", "formation_energy_in_r2scan_ev": 4.51, "correction_included_in_hse06_ev": 0.34, "bonds_of_the_added_Sb": "O at 1.83, O at 1.84, O at 1.85, O at 1.86 Å", "unpaired_electrons_tried_in_either_method": [0], "starts": {"HSE06": 1, "r²SCAN": 8}, "largest_force_ev_per_angstrom": 0.025, "relaxed_positions_of_atoms_that_moved_over_0.15_angstrom": {"Hf2": [3.43, 8.11, 1.0], "Hf11": [7.22, 8.63, 2.93], "O19": [3.36, 3.91, 8.55], "O36": [6.95, 6.67, 2.77], "O59": [5.12, 4.43, 3.75], "O61": [3.64, 10.47, 0.57], "O75": [6.08, 4.58, 0.93], "O77": [4.41, 4.56, 6.25], "O90": [3.94, 6.48, 1.97], "Si97": [5.64, 4.8, 5.28]}}, {"charge": "0", "unpaired_electrons": 1, "carriers": "on or beside the defect", "formation_energy_in_r2scan_ev": 6.79, "bonds_of_the_added_Sb": "O at 1.91, O at 1.91, O at 1.95, O at 1.99 Å", "atoms_with_most_spin": [{"atom": "Sb108", "spin": 0.44}, {"atom": "O75", "spin": 0.24, "from_the_added_atom_angstrom": 2.0, "bonds": "Si at 1.61, Sb at 1.99 Å"}, {"atom": "O59", "spin": 0.19, "from_the_added_atom_angstrom": 2.0, "bonds": "Si at 1.62, Sb at 1.95 Å"}], "unpaired_electrons_tried_in_either_method": [1], "starts": {"HSE06": 1, "r²SCAN": 12}, "largest_force_ev_per_angstrom": 0.028, "relaxed_positions_of_atoms_that_moved_over_0.15_angstrom": {"Hf11": [7.04, 8.32, 2.94], "O19": [3.38, 3.73, 8.69], "O20": [2.97, 6.37, 9.05], "O33": [5.96, 2.98, 10.81], "O36": [6.64, 6.47, 2.93], "O39": [6.16, 6.39, 5.53], "O59": [4.83, 4.56, 4.12], "O64": [3.81, 2.23, 6.48], "O67": [5.78, 2.72, 8.03], "O69": [1.64, 4.5, 10.48], "O75": [6.34, 5.25, 0.6], "O77": [4.68, 4.66, 6.7], "O84": [6.38, 5.14, 9.71], "O90": [3.92, 6.28, 2.0], "Si96": [5.63, 4.51, 11.03], "Si97": [5.68, 4.88, 5.46], "Si104": [4.4, 3.3, 7.5], "Si106": [3.01, 4.88, 9.76], "Sb108": [5.41, 5.14, 2.35]}}, {"charge": "−1", "unpaired_electrons": 0, "carriers": "on or beside the defect", "lowest_of_the_charges_tried_at_fermi_levels": "above 3.08 eV", "formation_energy_in_r2scan_ev": 8.85, "correction_included_in_hse06_ev": 0.04, "bonds_of_the_added_Sb": "O at 1.97, O at 1.99, O at 2.02, O at 2.17 Å", "unpaired_electrons_tried_in_either_method": [0, 2], "starts": {"HSE06": 1, "r²SCAN": 19}, "largest_force_ev_per_angstrom": 0.045, "relaxed_positions_of_atoms_that_moved_over_0.15_angstrom": {"Hf2": [3.52, 7.72, 1.07], "Hf11": [6.97, 8.08, 2.93], "O19": [3.36, 3.68, 8.68], "O20": [2.89, 6.31, 8.93], "O24": [5.78, 7.13, 8.04], "O33": [6.0, 3.16, 10.9], "O36": [6.62, 6.25, 2.96], "O38": [2.22, 0.84, 7.9], "O39": [6.18, 6.41, 5.58], "O42": [5.43, 8.8, 1.81], "O45": [6.15, 0.7, 1.45], "O53": [8.25, 8.28, 1.42], "O59": [4.76, 4.63, 4.2], "O64": [3.84, 2.24, 6.46], "O67": [5.76, 2.61, 8.11], "O69": [1.64, 4.47, 10.47], "O75": [6.27, 5.62, 0.48], "O77": [4.79, 4.65, 6.81], "O84": [6.35, 5.18, 9.59], "O90": [3.92, 6.15, 2.03], "Si96": [5.65, 4.72, 11.02], "Si97": [5.65, 4.91, 5.47], "Si104": [4.43, 3.26, 7.53], "Sb108": [5.38, 4.85, 2.29]}}]}